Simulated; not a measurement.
{"formula": "LiCuMnO4", "space_group": "Imma", "property": "magnetic ground state among collinear orders", "method": {"name": "r²SCAN+U (U = 3 eV on Cu and 1.7 eV on Mn)", "program": "dft", "known_error": "On oxides and halides with a U in our tests, it told rightly whether a magnet has a net moment or is an antiferromagnet in 158 of 184, missed measured ordered moments by 0.3 μB on average, and gave an order to 10 of 11 that really have none. Its competing phases and elements may have used any of our builds. Put on one zero, their energies agreed within 0.13 meV per atom in nine of ten, but about one magnetic run in fifty ended in another state."}, "notes": ["The moments are spins alone, and a site's is that within a sphere whose radius is about 0.4 of its atom's shortest bond.", "A label such as O1 counts that element's sites, in the structure's order.", "In our tests on ten oxides and oxychlorides of divalent Cu, the gap in r²SCAN with a U missed measured ones by 0.4 eV on average, and was from 1.0 too narrow to 0.4 too wide.", "Where Cu is beyond divalent, the gap and the moments can be false: r²SCAN with a U gave both to LaCuO₃, whose films are paramagnetic metals (Wang et al., arXiv:2504.07369, 2025)."], "caution": "Some of these results are doubtful; see the notes after them.", "values": {"magnetic_order": "ferrimagnetic", "kind_of_order_is_decided_in_this_method": true, "net_moment_μB_per_formula_unit": 1.0, "magnetisation_T": 0.17, "site_moments_μB": {"Cu": -0.98, "Mn": 2.66, "O1": -0.19, "O2": -0.32}, "list_of_orders": [{"order": "the ground state's order (spins opposed in none of the Mn–Mn pairs at 2.86 Å, all of the Cu–Mn pairs at 2.89 Å and none of the Cu–Cu pairs at 4.99 Å)", "energy_meV_per_magnetic_atom": -67}, {"order": "spins opposed in none of the Mn–Mn pairs at 2.86 Å, half of the Cu–Mn pairs at 2.89 Å and all of the Cu–Cu pairs at 4.99 Å", "energy_meV_per_magnetic_atom": -50}, {"order": "spins opposed in none of the Mn–Mn pairs at 2.86 Å, 3/4 of the Cu–Mn pairs at 2.89 Å and half of the Cu–Cu pairs at 4.99 Å", "energy_meV_per_magnetic_atom": -49}, {"order": "spins opposed in all of the Mn–Mn pairs at 2.86 Å, half of the Cu–Mn pairs at 2.89 Å and all of the Cu–Cu pairs at 4.99 Å", "energy_meV_per_magnetic_atom": -44}, {"order": "parallel spins", "energy_meV_per_magnetic_atom": 0}]}, "structure": {"cell": {"a": 5.724, "b": 5.805, "c": 8.201}, "sites": [["Li", "4e", 0, 0.25, 0.6211], ["Cu", "4a", 0, 0, 0], ["Mn", "4c", 0.25, 0.25, 0.25], ["O", "8h", 0, 0.0312, 0.2434], ["O", "8i", 0.2316, 0.25, 0.0204]], "relaxed_in": "r²SCAN+U (U = 3 eV on Cu and 1.7 eV on Mn)", "starting_structure": "a calculated one from the Materials Project"}, "ground_state": {"method": "r²SCAN+U", "program": "dft", "energy_above_hull_meV_per_atom": 22}, "notes_on_the_results": {"notes": ["By their coarse meshes of k-points, the list's energies can be several meV off.", "Spins are parallel out to 2.86 Å, and opposed in all of the Cu–Mn pairs at 2.89 Å and in none of the Cu–Cu pairs at 2.90 Å.", "This is the lowest state found from 13 collinear starts. The list's distances and energies, per Cu or Mn atom, are from rougher runs with fewer k-points, on the structure relaxed from parallel spins. With the two compared states relaxed and with the full k-points, this state lies 68 meV per Cu or Mn atom below parallel spins. The list leaves out further states, from −48 up."]}}